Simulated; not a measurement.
{"formula": "Mo2B3", "space_group": "Cmcm", "property": "electric field gradients and quadrupole couplings", "method": {"name": "r²SCAN", "program": "dft", "known_error": "In our tests on 74 crystals, 83 quadrupole couplings of various elements lay typically 10% from the measured ones, and within 25% four times in five, though small ones can be far off."}, "notes": ["The gradients are for atoms at rest. Vzz is the tensor's principal value of largest size. A coupling is the size of eQVzz/h, for the isotope's tabulated quadrupole moment Q (Stone, IAEA, INDC(NDS)-0833, 2021). A site's number counts its element's sites in the structure's order."], "caution": "Some of these results are doubtful; see the notes after them.", "structure": {"cell": {"a": 3.193, "b": 19.1, "c": 3.067}, "sites": [["Mo", "4c", 0, 0.0704, 0.25], ["Mo", "4c", 0, 0.8, 0.25], ["B", "4c", 0, 0.3835, 0.25], ["B", "4c", 0, 0.4771, 0.25], ["B", "4c", 0, 0.6698, 0.25]], "relaxed_in": "r²SCAN", "starting_structure": "a guess, made by putting other elements into another crystal's structure, and relaxing or resizing it with learned potentials"}, "values": {"sites": {"Mo1": {"Vzz_1e21_V_per_m2": 4.21, "asymmetry": 0.24, "isotope": "95Mo", "quadrupole_coupling_size_MHz": 2.24, "highest_NQR_line_MHz": 0.664}, "Mo2": {"Vzz_1e21_V_per_m2": 3.71, "asymmetry": 0.12, "isotope": "95Mo", "quadrupole_coupling_size_MHz": 1.97, "highest_NQR_line_MHz": 0.59}, "B1": {"Vzz_1e21_V_per_m2": 0.37, "asymmetry": 0.36, "Vzz_axis": "along c", "isotope": "11B", "quadrupole_coupling_size_MHz": 0.364, "highest_NQR_line_MHz": 0.186}, "B2": {"Vzz_1e21_V_per_m2": 0.18, "asymmetry": 0.51, "Vzz_axis": "along a", "isotope": "11B", "quadrupole_coupling_size_MHz": 0.172, "highest_NQR_line_MHz": 0.09}, "B3": {"Vzz_1e21_V_per_m2": 0.42, "asymmetry": 0.43, "Vzz_axis": "along b", "isotope": "11B", "quadrupole_coupling_size_MHz": 0.41, "highest_NQR_line_MHz": 0.211}}}, "ground_state": {"method": "r²SCAN", "program": "dft", "energy_above_hull_meV_per_atom": 89, "magnetic_order": "none"}, "notes_on_the_results": {"notes": ["By Löwdin's projections, B1's p orbital along the axis of Vzz holds 0.81 electrons, and the two across it 0.88 each on average; B2's p orbital along the axis of Vzz holds 0.89 electrons, and the two across it 0.85 each on average; B3's p orbital along the axis of Vzz holds 0.85 electrons, and the two across it 0.86 each on average. These counts move charge from anions to cations, so they compare only between sites with like neighbours, and to about 0.03 electron. In our tests an imbalance of under 0.2 electron followed the gradient poorly.", "At Mo1 and Mo2, a coarser mesh of k-points may change the gradient by up to a quarter, or by 0.04 × 10²¹ V/m² where it is small."]}, "run_times": {"this_property": ["r²SCAN single point with electric field gradients, 2 runs (10 atoms): 8 s (2,080 k-points) and 12 s (4,104 k-points) on 16 vCPUs (AMD EPYC).", "r²SCAN single point (10 atoms, 960 k-points): 17 s on 4 vCPUs (AMD EPYC).", "Together these used 6.5 vCPU-minutes."]}}